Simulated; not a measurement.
{"property": "formation energy and charge levels of a defect in a 2D semiconductor or insulator", "host": "monolayer BiOCl (matlockite type)", "formula": "BiOCl", "defect": "Cl on a site of Bi", "symbol": "Cl_Bi", "series": ["Atoms on a site of Bi, in monolayer BiOCl, with what is put in changing", "Monolayers with Cl on the site of a cation, with the host changing"], "method": "Plane-wave PAW DFT in our DFT code, on a free-standing monolayer that repeats only in its plane, with no symmetry and no vibrations. r²SCAN+rVV10 made 107 rough relaxations in a cell of 54 sites at one k-point, from different sites, remade bonds, random moves and net spins, and from the lowest neutral shapes among 120 relaxations in the learned potential PET-MAD and in another. r²SCAN+rVV10 relaxed the lowest few at each charge in the main cell of 150 sites at Γ, and HSE06, which has no dispersion here, relaxed the lowest few of those, and each charge's shape at the next. r²SCAN+rVV10 also tried HSE06's lowest. rev-vdW-DF2 relaxed only r²SCAN+rVV10's lowest, or failing that HSE06's. Each of these three functionals has its own lattice, which is held. Forces were brought under 0.025 eV/Å. The charges from −2 to +2 were tried. The screened hybrid is a single point on HSE06's structure. It is r²SCAN with a share of exact exchange that follows the sheet's calculated screening, from 16% at short range to 100% at long range. Spin–orbit coupling is only in the values that name it, which are single points with any moment along the normal. Each listed charge's lowest state in the main cell was tested by our DFT code's search for lower electronic states. A charged cell is corrected to a lone defect by our own form of the dielectric-slab correction (after Komsa and others, Phys. Rev. X 4, 031044), with r²SCAN+rVV10's static polarisabilities and the far atoms' potentials.", "lab_check_and_known_error": "This kind missed its lab check for levels, sites and ionisation energies, and passed it for the type of doping. The levels were measured by tunnelling in Mo and W dichalcogenides on substrates, while these sheets are free, and are themselves uncertain by 0.1 to 0.35 eV. With spin–orbit shifts added, HSE06's one-electron levels missed 21 measured depths by 0.30 eV on average (14% of the gap, against a mark of 10%), mostly by being shallower, and ordered 87% of clearly different pairs rightly. Its charge transition levels missed 12 by 0.29 eV (15%), the screened hybrid's by 0.27 (14%), and both ordered only 55% rightly. HSE06 had the measured type of doping in 24 of 26 cases, and the site, shape or spin in 10 of 14, some of them measured on thicker crystals, and two hosts' ionisation energies missed by 3% on average. Before doubtful measurements were set aside those were 25 of 29, 10 of 15 and, for three hosts, 6%. No formation energy was checked against a measurement. In r²SCAN+rVV10, and mostly in Mo and W dichalcogenides, a cell about twice as large moved formation energies and levels by 0.02 eV on average (under 1% of the mean energy or gap), though a shallow carrier's can move by 0.2. In that functional VASP repeated 49 formation energies to 0.02 eV on average (0.7% of their mean size), and 99 levels to under 0.01 eV (0.3% of the gap). In 59 cases from across this kind, a search with three times the starts found an HSE06 state that was over 0.1 eV lower (4% of a typical gap) at 10 of 195 charges, by up to 0.85 eV, though at none in a Mo or W dichalcogenide.", "definitions": "A defect counts as named while its guests stay near their sites and no other atom leaves its own by most of a bond. Other defects of the same atoms, such as swaps, weren't searched in full. Charge transition levels are thermodynamic, between the lowest shapes and spins found at each charge, and include the weakly screened energy of charging a sheet in vacuum. Of the band gaps, only the screened hybrid's and G₀W₀'s have that energy too, so a level just beyond another method's edge (a negative depth) can be inside a free sheet's gap. The screened hybrid's depths can be a few tenths of an eV too large, as its gap is mostly wider than G₀W₀'s and lacks spin–orbit coupling. A substrate or a dielectric would narrow the gap, and make donors and acceptors shallower. A carrier spreads over the cell if its mean weight on the outer half of the atoms is over 60% of that on all. A charge that is only such a carrier isn't counted, and a method that doesn't hold a charge has no value for its levels. A defect that is positive at mid-gap acts as a donor, and one that is negative as an acceptor, while a neutral one may still be a deep trap. There two charges are given where a level lies within 0.1 eV, and a neutral defect's spread carrier counts as given up. The screening length is 2π times the in-plane polarisability. One-electron levels are Kohn–Sham eigenvalues above that method's valence band, aligned by the far atoms with no charge correction. They're among the ten bands on either side of the last filled one, less those that spread over the cell. Without spin or spin–orbit coupling each holds two electrons. HSE06's solid reservoirs have r²SCAN+rVV10's cells, which are scaled to its own minimum unless they hold layers, chains or molecules. In a limit that is rich in one of the host's elements, the monolayer sets the other's, and no further compound is considered. A method in which the monolayer is unstable against its elements has no such limits. Heights count from the bent sheet, and nearest atoms are in Å from the defect's middle, with z along the normal. Moments are Hirshfeld's. A small v is a vacancy.", "notes": ["Cl_Bi(-1) is counted, in r²SCAN+rVV10 and the runs that start from it, with another shape. There: One Cl lies 0.11 Å inwards and 0.52 Å sideways from a site of Bi, with 1 O at 1.63 Å. From it, that site's other neighbours are 3 O at 2.34, 2.76 and 2.92 Å and 4 Cl at 3.11, 3.17, 3.31 and 3.58 Å.", "At the charge -2 the atoms ended as another defect than HSE06's, or didn't settle, in r²SCAN+rVV10, rev-vdW-DF2 and r²SCAN+rVV10 with spin–orbit coupling, so those values are left out."], "host_values": {"lattice_constants_Å": {"HSE06": [3.855], "r²SCAN+rVV10": [3.851], "rev-vdW-DF2": [3.877]}, "bonds_in_HSE06_Å": {"Bi–O": [2.3], "Bi–Cl": [3.06]}, "band_gap_eV": {"HSE06": 3.77, "screened hybrid": 4.93, "r²SCAN+rVV10": 3.2, "rev-vdW-DF2": 2.75, "r²SCAN+rVV10 with spin–orbit coupling": 2.85, "G₀W₀ from r²SCAN, on HSE06's structure": 4.82}, "valence_band_from_the_vacuum_eV": {"HSE06": -8.18, "screened hybrid": -8.81, "r²SCAN+rVV10": -7.71, "rev-vdW-DF2": -7.66, "r²SCAN+rVV10 with spin–orbit coupling": -7.74}, "static_screening_length_in_r²SCAN+rVV10_Å": 226.0, "carriers_trapped_by_the_perfect_sheet": {"about": "In the same cells and methods, the sheet with no defect was searched for a pair of holes or of electrons that traps itself, from joined atoms and broken bonds, and in HSE06 for a single carrier, from a few distortions. A positive depth means that they are lower trapped than in the band, and a negative one that the state is metastable. No barrier to trapping was calculated, and none of this was checked against a measurement.", "states": [{"carriers": "two electrons", "structure_in_HSE06": "Of the host's atoms, these have drawn together: Bi–Bi from 3.86 to 3.00 Å. Of the host's atoms, these have drawn apart: Bi–O from 2.30 to 2.90 Å and Bi–O from 2.30 to 2.91 Å.", "transition": "(0/-2)", "below_the_conduction_band_eV": {"HSE06": -0.48, "screened hybrid": 0.02, "r²SCAN+rVV10": -0.71}}, {"carriers": "a hole", "structure_in_HSE06": "No bond is made or broken. The largest moment is 0.16 μB, on Bi.", "transition": "(+1/0)", "above_the_valence_band_eV": {"HSE06": -0.05, "screened hybrid": 0.51}}, {"carriers": "two holes", "structure_in_HSE06": "One O lies 1.30 Å sideways from a site of O, with 1 O at 1.45 Å and 2 Bi at 2.29 Å. From it, that site's other neighbours are 3 O at 3.00 (×2) and 3.87 Å and 2 Bi at 3.45 Å.", "transition": "(+2/0)", "above_the_valence_band_eV": {"HSE06": 0.07, "screened hybrid": 0.5, "r²SCAN+rVV10": -0.53}}]}, "formation_energy_eV_per_formula_unit": {"HSE06": -3.67, "r²SCAN+rVV10": -4.31, "rev-vdW-DF2": -4.11}}, "formation_energy_when_neutral_eV": {"from Cl₂ gas and solid Bi (R-3m)": {"HSE06": 5.69, "r²SCAN+rVV10": 5.97, "rev-vdW-DF2": 5.66}}, "charge_with_the_Fermi_level_at_mid_gap": {"HSE06": "-2", "screened hybrid": "-2"}, "charges_stable_within_the_gap": {"HSE06": [2, 0, -2], "screened hybrid": [2, 0, -2]}, "charge_transition_levels": [{"transition": "(+2/+1)", "from_the_vacuum_eV": {"HSE06": -7.09, "screened hybrid": -7.31, "r²SCAN+rVV10": -7.42, "rev-vdW-DF2": -7.55, "r²SCAN+rVV10 with spin–orbit coupling": -7.41}, "above_the_valence_band_eV": {"HSE06": 1.09, "screened hybrid": 1.5, "r²SCAN+rVV10": 0.29, "rev-vdW-DF2": 0.11, "r²SCAN+rVV10 with spin–orbit coupling": 0.33}, "below_the_conduction_band_eV": {"HSE06": 2.68, "screened hybrid": 3.43, "r²SCAN+rVV10": 2.91, "rev-vdW-DF2": 2.64, "r²SCAN+rVV10 with spin–orbit coupling": 2.52}, "notes_on_the_results": {"caution": ["In HSE06 the charge +1 is never the lowest (negative U)."]}}, {"transition": "(+1/0)", "from_the_vacuum_eV": {"HSE06": -7.77, "screened hybrid": -7.84, "r²SCAN+rVV10": -7.62, "rev-vdW-DF2": -7.58, "r²SCAN+rVV10 with spin–orbit coupling": -7.6}, "above_the_valence_band_eV": {"HSE06": 0.41, "screened hybrid": 0.97, "r²SCAN+rVV10": 0.09, "rev-vdW-DF2": 0.08, "r²SCAN+rVV10 with spin–orbit coupling": 0.14}, "below_the_conduction_band_eV": {"HSE06": 3.36, "screened hybrid": 3.97, "r²SCAN+rVV10": 3.1, "rev-vdW-DF2": 2.67, "r²SCAN+rVV10 with spin–orbit coupling": 2.71}, "notes_on_the_results": {"caution": ["In HSE06 the charge +1 is never the lowest (negative U)."]}}, {"transition": "(0/-1)", "from_the_vacuum_eV": {"HSE06": -6.12, "screened hybrid": -6.26, "r²SCAN+rVV10": -6.34, "rev-vdW-DF2": -6.41, "r²SCAN+rVV10 with spin–orbit coupling": -6.34}, "above_the_valence_band_eV": {"HSE06": 2.06, "screened hybrid": 2.55, "r²SCAN+rVV10": 1.38, "rev-vdW-DF2": 1.25, "r²SCAN+rVV10 with spin–orbit coupling": 1.4}, "below_the_conduction_band_eV": {"HSE06": 1.71, "screened hybrid": 2.38, "r²SCAN+rVV10": 1.82, "rev-vdW-DF2": 1.5, "r²SCAN+rVV10 with spin–orbit coupling": 1.45}, "notes_on_the_results": {"caution": ["At the charge -1, r²SCAN+rVV10 has another shape or spin than HSE06, and rev-vdW-DF2 starts from that. In HSE06 the charge -1 is never the lowest (negative U)."]}}, {"transition": "(-1/-2)", "caution": "Some of these results are doubtful; see the notes after them.", "from_the_vacuum_eV": {"HSE06": -7.03, "screened hybrid": -7.07}, "above_the_valence_band_eV": {"HSE06": 1.15, "screened hybrid": 1.74}, "below_the_conduction_band_eV": {"HSE06": 2.62, "screened hybrid": 3.19}, "notes_on_the_results": {"caution": ["At the charge -1, r²SCAN+rVV10 has another shape or spin than HSE06, and rev-vdW-DF2 starts from that. At the charge -2 the same atoms were 0.5 eV lower as another defect, in HSE06, which isn't counted. In HSE06 the charge -1 is never the lowest (negative U)."]}}, {"transition": "(+2/0)", "from_the_vacuum_eV": {"HSE06": -7.43, "screened hybrid": -7.57, "r²SCAN+rVV10": -7.52, "rev-vdW-DF2": -7.56, "r²SCAN+rVV10 with spin–orbit coupling": -7.5}, "above_the_valence_band_eV": {"HSE06": 0.75, "screened hybrid": 1.23, "r²SCAN+rVV10": 0.19, "rev-vdW-DF2": 0.1, "r²SCAN+rVV10 with spin–orbit coupling": 0.23}, "below_the_conduction_band_eV": {"HSE06": 3.02, "screened hybrid": 3.7, "r²SCAN+rVV10": 3.0, "rev-vdW-DF2": 2.66, "r²SCAN+rVV10 with spin–orbit coupling": 2.61}}, {"transition": "(0/-2)", "caution": "Some of these results are doubtful; see the notes after them.", "from_the_vacuum_eV": {"HSE06": -6.57, "screened hybrid": -6.66}, "above_the_valence_band_eV": {"HSE06": 1.61, "screened hybrid": 2.14}, "below_the_conduction_band_eV": {"HSE06": 2.16, "screened hybrid": 2.79}, "notes_on_the_results": {"caution": ["At the charge -2 the same atoms were 0.5 eV lower as another defect, in HSE06, which isn't counted."]}}], "agreement_of_the_methods": "HSE06, r²SCAN+rVV10 and rev-vdW-DF2 agree on the sign of the formation energy from the elements, and span 0.31 eV, or 5% of the largest. HSE06 and screened hybrid agree on its charge at mid-gap. From the vacuum, the 4 functionals' (+2/+1) levels span 0.46 eV, or 12% of HSE06's gap. From the vacuum, the 4 functionals' (+1/0) levels span 0.26 eV, or 7% of HSE06's gap. From the vacuum, the 4 functionals' (0/-1) levels span 0.29 eV, or 8% of HSE06's gap. From the vacuum, the 2 functionals' (-1/-2) levels span 0.04 eV, or 1% of HSE06's gap. From the vacuum, the 4 functionals' (+2/0) levels span 0.14 eV, or 4% of HSE06's gap. From the vacuum, the 2 functionals' (0/-2) levels span 0.09 eV, or 2% of HSE06's gap.", "states": [{"charge": 2, "method": "HSE06", "net_spin_μB": 0, "structure": "One Cl lies 0.43 Å inwards and 0.59 Å sideways from a site of Bi, with 3 O at 1.47 (×2) and 1.52 Å. From it, that site's other neighbours are 1 O at 3.09 Å and 4 Cl at 3.17 (×2) and 3.82 (×2) Å. Around a taken site of Bi, O–O has closed from 2.73 to 2.32 Å (×2). Of the host's atoms, these have drawn together: Bi–Cl from 3.06 to 2.61 Å (×2). Of the host's atoms, these have drawn apart: Bi–O from 2.30 to 2.81 Å (×2), Bi–O from 2.30 to 2.94 Å, Bi–O from 2.30 to 2.95 Å, Bi–O from 2.30 to 2.96 Å (×2) and O–O from 2.73 to 3.20 Å (×2).", "Bader_charges_e": ["Cl +2.21"], "one_electron_levels_in_the_gap_eV": {"HSE06": [], "r²SCAN+rVV10 with spin–orbit coupling": []}, "charge_correction_eV": 2.13, "nearest_atoms": ["Cl 0.00 0.00 0.81", "O 1.23 0.60 0.27", "O -1.23 0.61 0.27", "O 0.00 -1.36 0.12", "O 0.00 2.90 -0.26", "Cl -1.97 -1.62 2.69", "Cl 1.97 -1.62 2.69", "Cl -1.96 2.74 2.61", "Cl 1.96 2.74 2.61", "Bi 2.13 -1.57 -1.50", "Bi -2.13 -1.57 -1.50", "Bi -0.01 -3.48 1.42", "Cl -0.01 0.74 -2.68", "Bi 0.00 4.41 1.25", "Bi -1.82 2.76 -1.43", "Bi 1.84 2.76 -1.42", "O 1.92 -3.31 -0.06", "O -1.92 -3.31 -0.06", "Bi 3.97 0.67 1.38", "Bi -3.97 0.68 1.38", "O 3.77 -1.32 -0.04", "O -3.77 -1.32 -0.04", "O 3.76 2.45 0.01", "O -3.77 2.45 0.01", "O -2.00 4.54 -0.08", "O 2.00 4.55 -0.08", "Cl 0.00 -3.23 -2.67"], "next_states_found": [{"higher_by_eV": {"HSE06": 1.07}, "net_spin_μB": 0, "structure": "One Cl lies 0.12 Å inwards and 0.66 Å sideways from a site of Bi, with 2 O at 1.44 Å and 1 Cl at 2.15 Å. From it, that site's other neighbours are 2 O at 2.94 Å and 3 Cl at 3.41 (×2) and 3.74 Å. Around a taken site of Bi, O–O has closed from 2.73 to 2.32 Å. Of the host's atoms, these have drawn together: Bi–Cl from 3.06 to 2.56 Å, Bi–Cl from 3.06 to 2.64 Å (×2) and Bi–Cl from 3.06 to 2.65 Å (×2). Of the host's atoms, these have drawn apart: Bi–Cl from 3.06 to 3.62 Å (×2), Bi–Cl from 3.06 to 4.15 Å, Bi–O from 2.30 to 2.92 Å (×2) and Bi–O from 2.30 to 3.03 Å (×2)."}]}, {"charge": 1, "method": "HSE06", "net_spin_μB": 1, "structure": "One Cl lies 0.30 Å inwards and 0.71 Å sideways from a site of Bi, with 2 O at 1.49 Å. From it, that site's other neighbours are 4 Cl at 2.78, 3.40 (×2) and 3.89 Å and 2 O at 2.91 Å. Around a taken site of Bi, O–O has closed from 2.73 to 2.40 Å. Of the host's atoms, these have drawn together: Bi–Cl from 3.06 to 2.58 Å and Bi–Cl from 3.06 to 2.70 Å (×2). Of the host's atoms, these have drawn apart: Bi–O from 2.30 to 2.86 Å (×2).", "largest_moments_μB": ["Cl 0.34", "Cl 0.21", "O 0.15", "O 0.15"], "Bader_charges_e": ["Cl +1.62"], "one_electron_levels_in_the_gap_eV": {"HSE06": ["1.23: down, empty, 61% on Cl, 33% on O, 6% on Bi"], "r²SCAN+rVV10 with spin–orbit coupling": ["0.31: empty"]}, "charge_correction_eV": 0.55, "nearest_atoms": ["Cl 0.00 0.00 0.93", "O 1.22 0.48 0.21", "O -0.48 -1.22 0.21", "O -2.62 0.52 -0.21", "O -0.52 2.62 -0.21", "Cl 1.50 -1.50 2.73", "Cl -2.50 2.50 2.54", "Cl 1.50 2.53 2.62", "Cl -2.54 -1.51 2.62", "Bi 1.71 -1.71 -1.55", "Cl -0.53 0.53 -2.63", "Bi 3.57 0.58 1.39", "Bi -0.59 -3.58 1.39", "Bi -2.42 2.41 -1.30", "Bi -0.55 4.26 1.22", "Bi -4.26 0.55 1.22", "Bi 1.30 2.66 -1.43", "Bi -2.66 -1.30 -1.43", "O 1.45 -3.36 -0.08", "O 3.35 -1.45 -0.08", "O 3.37 2.37 0.03", "O -2.37 -3.38 0.03", "O 1.47 4.38 -0.07", "O -4.38 -1.47 -0.07", "O -4.40 2.48 -0.02", "O -2.48 4.40 -0.02", "Bi 3.33 -3.34 1.23"], "next_states_found": [{"higher_by_eV": {"HSE06": 2.32}, "net_spin_μB": 1, "structure": "One Cl lies 0.41 Å inwards and 0.59 Å sideways from a site of Bi, with 3 O at 1.48 (×2) and 1.53 Å. From it, that site's other neighbours are 1 O at 3.09 Å and 4 Cl at 3.16 (×2) and 3.82 (×2) Å. Around a taken site of Bi, O–O has closed from 2.73 to 2.32 Å (×2). Of the host's atoms, these have drawn together: Bi–Cl from 3.06 to 2.62 Å (×2). Of the host's atoms, these have drawn apart: Bi–O from 2.30 to 2.80 Å (×2), Bi–O from 2.30 to 2.93 Å (×3), Bi–O from 2.30 to 2.94 Å, O–O from 2.73 to 3.19 Å and O–O from 2.73 to 3.20 Å."}]}, {"charge": 0, "method": "HSE06", "net_spin_μB": 0, "structure": "One Cl lies 0.42 Å inwards and 0.59 Å sideways from a site of Bi, with 2 O at 1.57 Å. From it, that site's other neighbours are 2 O at 2.81 Å and 4 Cl at 3.16, 3.42 (×2) and 3.87 Å. Of the host's atoms, these have drawn together: Bi–Cl from 3.06 to 2.64 Å.", "Bader_charges_e": ["Cl +1.13"], "one_electron_levels_in_the_gap_eV": {"HSE06": ["0.07: filled, 54% on Cl, 33% on O, 13% on Bi"], "r²SCAN+rVV10 with spin–orbit coupling": ["0.12 (×2): filled"]}, "nearest_atoms": ["Cl 0.00 0.00 0.82", "O 1.35 0.40 0.12", "O -0.40 -1.35 0.12", "O -2.57 0.45 -0.21", "O -0.45 2.57 -0.21", "Cl -2.44 2.44 2.57", "Cl 1.58 2.43 2.62", "Cl -2.44 -1.58 2.62", "Cl 1.76 -1.76 2.77", "Bi 1.75 -1.75 -1.47", "Cl -0.49 0.49 -2.67", "Bi -2.52 -1.39 -1.37", "Bi 1.39 2.52 -1.37", "Bi -0.45 -3.56 1.36", "Bi 3.55 0.45 1.36", "Bi -2.34 2.34 -1.30", "Bi -4.20 0.48 1.22", "Bi -0.48 4.20 1.22", "O 1.53 -3.44 -0.03", "O 3.44 -1.53 -0.03", "O 3.42 2.27 0.03", "O -2.27 -3.42 0.03", "O 1.55 4.29 -0.05", "O -4.29 -1.55 -0.05", "O -4.33 2.41 -0.01", "O -2.41 4.33 -0.01"], "next_states_found": [{"higher_by_eV": {"HSE06": 1.48}, "net_spin_μB": 2, "structure": "One Cl lies 0.05 Å inwards and 0.67 Å sideways from a site of Bi, with 1 O at 1.56 Å. From it, that site's other neighbours are 3 O at 2.28, 2.90 and 2.99 Å and 4 Cl at 2.67, 3.24, 3.29 and 3.78 Å."}]}, {"charge": -1, "method": "HSE06", "net_spin_μB": 1, "structure": "One Cl lies 0.26 Å outwards and 0.70 Å sideways from a site of Bi, with 1 O at 1.59 Å. From it, that site's other neighbours are 4 Cl at 2.66, 3.19, 3.48 and 3.64 Å and 3 O at 2.80, 2.89 and 3.22 Å.", "largest_moments_μB": ["Cl 0.42", "Cl 0.37", "O 0.12"], "Bader_charges_e": ["Cl +0.58"], "one_electron_levels_in_the_gap_eV": {"HSE06": ["0.04: down, filled, 50% on Cl, 31% on O, 19% on Bi", "1.63: down, empty, 80% on Cl, 16% on O"], "r²SCAN+rVV10 with spin–orbit coupling": ["0.06: filled", "0.13: filled", "0.99: empty"]}, "charge_correction_eV": 0.54, "nearest_atoms": ["Cl 0.00 0.00 1.54", "O 1.08 -0.08 0.37", "O -2.75 -0.15 -0.14", "O -0.68 -2.30 -0.09", "Cl 1.28 1.88 2.92", "O -0.72 2.05 -0.24", "Cl -2.67 -2.21 2.64", "Cl 1.49 -2.48 2.88", "Cl -2.71 1.88 2.62", "Bi 3.36 -0.19 1.39", "Bi -2.56 -2.04 -1.21", "Bi 1.15 1.93 -1.31", "Bi -2.61 1.71 -1.28", "Bi -4.41 -0.15 1.23", "Bi 1.17 -2.28 -1.25", "Bi -0.77 3.67 1.20", "Bi -0.73 -3.97 1.29", "O 3.19 1.70 0.09", "Cl -0.69 -0.17 -2.64", "O 3.18 -2.07 0.11", "O 1.32 3.70 -0.01", "O -4.54 -2.13 0.02", "O -2.64 -4.07 0.04", "O 1.31 -4.07 0.03", "O -4.56 1.80 0.00", "O -2.68 3.75 -0.01"], "next_states_found": [{"higher_by_eV": {"HSE06": 0.03}, "net_spin_μB": 1, "structure": "One Cl lies 0.12 Å inwards and 0.55 Å sideways from a site of Bi, with 1 O at 1.61 Å. From it, that site's other neighbours are 3 O at 2.27, 2.81 and 2.96 Å and 4 Cl at 3.21 (×2), 3.37 and 3.70 Å. Of the host's atoms, these have drawn together: Bi–Cl from 3.06 to 2.71 Å."}, {"higher_by_eV": {"HSE06": 0.35}, "net_spin_μB": 1, "structure": "One Cl lies 1.68 Å outwards and 0.16 Å sideways from a site of Bi, with 2 Cl at 2.23 and 2.28 Å. From it, that site's other neighbours are 2 Cl at 2.70 and 3.13 Å and 4 O at 3.65 (×2) and 3.78 (×2) Å. Of the host's atoms, these have drawn apart: Bi–Cl from 3.06 to 3.68 Å and Bi–Cl from 3.06 to 3.76 Å."}]}, {"charge": -2, "method": "HSE06", "net_spin_μB": 0, "structure": "One Cl lies 0.20 Å outwards and 0.68 Å sideways from a site of Bi, with 1 O at 1.68 Å. From it, that site's other neighbours are 3 O at 2.84 (×2) and 3.24 Å and 4 Cl at 3.23 (×2) and 3.60 (×2) Å. Of the host's atoms, these have drawn together: Bi–Cl from 3.06 to 2.67 Å and Bi–Cl from 3.06 to 2.68 Å.", "Bader_charges_e": ["Cl +0.25"], "one_electron_levels_in_the_gap_eV": {"HSE06": ["0.17: filled, 68% on Cl, 23% on O, 9% on Bi", "0.22: filled, 67% on Cl, 25% on O, 8% on Bi"]}, "charge_correction_eV": 2.23, "nearest_atoms": ["Cl 0.00 0.00 1.50", "O 1.14 0.00 0.26", "O -2.77 0.00 -0.17", "O -0.71 -2.19 -0.17", "O -0.71 2.20 -0.17", "Cl -2.72 2.06 2.65", "Cl -2.72 -2.05 2.65", "Cl 1.57 2.38 3.01", "Cl 1.56 -2.38 3.01", "Bi 3.26 0.00 1.41", "Bi 1.18 -2.04 -1.21", "Bi 1.17 2.05 -1.21", "Bi -2.58 1.89 -1.25", "Bi -2.58 -1.88 -1.26", "Bi -4.41 0.00 1.22", "Bi -0.75 -3.80 1.26", "Bi -0.75 3.81 1.26", "Cl -0.70 0.00 -2.64", "O 3.17 -1.90 0.14", "O 3.17 1.90 0.14", "O 1.31 -3.88 0.06", "O 1.31 3.88 0.05", "O -4.56 1.97 0.01", "O -4.55 -1.97 0.01", "O -2.67 3.91 0.03", "O -2.67 -3.91 0.03"]}], "lowest_neutral_shapes_of_the_search": [{"method": "r²SCAN+rVV10, roughly, in the small cell", "above_the_lowest_eV": 0.0, "net_spin_μB": 0, "structure": "One Cl lies 0.44 Å inwards and 0.57 Å sideways from a site of Bi, with 2 O at 1.60 Å. From it, that site's other neighbours are 2 O at 2.74 Å and 4 Cl at 3.13, 3.35 (×2) and 3.80 Å. Of the host's atoms, these have drawn together: Bi–Cl from 3.06 to 2.68 Å."}, {"method": "r²SCAN+rVV10, roughly, in the small cell", "above_the_lowest_eV": 0.63, "net_spin_μB": 0, "structure": "One Cl lies 0.25 Å inwards from a site of Bi, with 2 O at 1.60 Å. From it, that site's other neighbours are 2 O at 2.61 Å and 4 Cl at 3.29 Å. Of the host's atoms, these have drawn apart: Bi–O from 2.30 to 2.85 Å and Bi–O from 2.30 to 2.86 Å."}, {"method": "r²SCAN+rVV10, roughly, in the small cell", "above_the_lowest_eV": 1.24, "net_spin_μB": 0, "structure": "One Cl lies 0.08 Å outwards and 0.57 Å sideways from a site of Bi, with 1 O at 1.61 Å. From it, that site's other neighbours are 3 O at 2.72 (×2) and 2.96 Å and 4 Cl at 2.97 (×2) and 3.45 (×2) Å."}, {"method": "r²SCAN+rVV10, roughly, in the small cell", "above_the_lowest_eV": 1.37, "net_spin_μB": 0, "structure": "One Cl lies 0.65 Å beyond the sheet's outer plane of atoms, leaning from its nearest atom, with 1 Cl at 2.09 Å. A site of Bi is empty, and around it O–O is 2.89 and 2.91 (×3) Å, against 2.72 Å in the perfect sheet. Of the host's atoms, these have drawn apart: Bi–Cl from 3.06 to 4.13 Å."}], "run_times": ["r²SCAN+rVV10 single point in our DFT code (54 atoms): 20 s on 4 vCPUs (AMD EPYC).", "r²SCAN+rVV10 rough relaxations of the search, up to eight in turn, in our DFT code, 19 runs (54 atoms): 50 to 1,486 s each on 4 vCPUs (AMD EPYC, Intel Xeon).", "relaxations with a learned potential, and not DFT (54 atoms): 17 s on one shared H100.", "relaxations with the learned potential PET-MAD, and not DFT (54 atoms): 119 s on 16 vCPUs (Intel Xeon).", "r²SCAN+rVV10 single point in our DFT code, 7 runs (150 atoms): 66 to 584 s each on 16 vCPUs (AMD EPYC, Intel Xeon).", "r²SCAN+rVV10 relaxation in our DFT code, 13 runs (150 atoms): 118 to 1,729 s each on 16 vCPUs (AMD EPYC, Intel Xeon, Intel Xeon 6975P-C).", "HSE06 single point in our DFT code (150 atoms): 15 s on one H200.", "HSE06 relaxation in our DFT code, 18 runs (150 atoms): 381 to 4,356 s each on 16 vCPUs (AMD EPYC, AMD EPYC 9755, Intel Xeon).", "HSE06 search for a lower electronic state in our DFT code, 6 runs (150 atoms): 1,031 to 3,014 s each on 32 vCPUs (AMD EPYC, AMD EPYC 9755, Intel Xeon).", "r²SCAN+rVV10 search for a lower electronic state in our DFT code, 6 runs (150 atoms): 162 to 393 s each on 16 vCPUs (AMD EPYC, Intel Xeon).", "screened hybrid single point in our DFT code (150 atoms): 45 s on one H200.", "screened hybrid single point with a search for a lower electronic state in our DFT code, 5 runs (150 atoms): 53 to 150 s each on one H100.", "rev-vdW-DF2 single point in our DFT code (150 atoms): 45 s on 16 vCPUs (AMD EPYC).", "rev-vdW-DF2 relaxation with a search for a lower electronic state in our DFT code, 5 runs (150 atoms): 195 to 888 s each on 16 vCPUs (AMD EPYC, AMD EPYC 9755, Intel Xeon, Intel Xeon 6975P-C).", "r²SCAN+rVV10 spin–orbit single point in our DFT code (150 atoms): 15 s on one H200.", "r²SCAN+rVV10 spin–orbit single point with a search for a lower electronic state in our DFT code, 5 runs (150 atoms): 14 to 44 s each on one H100."]}